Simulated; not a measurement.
{"formula": "Ac2SeS2", "space_group": "P-3m1", "property": "orbital make-up of the electronic states", "method": {"name": "r²SCAN+rVV10, with Löwdin's projections of the states", "program": "our DFT code", "known_error": "In our tests on 61 crystals, our DFT code and VASP agreed within 0.05 eV on a centre and 1 point on a share nine times in ten, but another choice of orbitals often changes a share by 10 to 60% of itself, and typically moves a centre by 0.1 eV, or by 0.3 for an early metal's d and 0.7 for a metal's p."}, "notes": ["Our DFT code projects the states on free atoms' orbitals, made orthogonal by Löwdin's method, and our own script averages over energy, so counts and shares are approximate.", "A shell's centre is the mean energy of the middle 80% of its filled states, over all its element's atoms, and its marks are the means around their 10% and 90% points. Its count includes its share of the bonds, so a formally empty shell has one too.", "Energies are from the valence-band top, and states are counted down to −12 eV, or −17 for Ac 6d, Se 4p and S 3p. A shell may have gaps between its marks, so its centre is a mean and needn't be a level. Weight in a distant band can pull a mark far out, and the centre too.", "The shares of the highest filled and the lowest empty state are means over any states that are degenerate with them. Those within 0.3 eV can differ, since a flatter band nearby can outweigh that state.", "The rest of the states lies in shells that aren't named, such as most elements' outer s, or in no orbital, as between the atoms. Most metals' empty p shells aren't projected on, so their neighbours' counts and shares take in part of that weight.", "The d shell of Ac is wide enough to take in part of the neighbours' states, so its weight in the filled states can be too high.", "The f shell of Ac is empty in the free atom, so its count is mixed in from other states, and its weight in the filled states depends much on the projection.", "r²SCAN puts the empty f levels of Ac too low, so their share of the lowest empty states can be too high.", "These states are calculated without spin–orbit coupling, which would split Se 4p.", "The remaining notes are on the crystal's structure and ground state.", "The gap in r²SCAN+rVV10 is typically 20 to 30% too narrow, by our tests."], "caution": "The crystal's structure or ground state is in some doubt; see the notes after the results.", "structure": {"cell": {"a": 4.839, "c": 7.533}, "sites": [["Ac", "2d", "1/3", "2/3", 0.2482], ["Se", "1a", 0, 0, 0], ["S", "2d", "1/3", "2/3", 0.6445]], "relaxed_in": "r²SCAN+rVV10", "starting_structure": "a calculated one from the Alexandria database"}, "values": {"filled_shells": {"Ac 6d": {"electrons_per_atom": 1.7, "centre_eV": null, "lower_mark_eV": null, "upper_mark_eV": -0.9}, "Ac 5f": {"electrons_per_atom": 0.5, "centre_eV": -2.22, "lower_mark_eV": -10.5, "upper_mark_eV": -0.5}, "Se 4p": {"electrons_per_atom": 4.7, "centre_eV": -1.32, "lower_mark_eV": -2.6, "upper_mark_eV": -0.4}, "S 3p": {"electrons_per_atom": 4.6, "centre_eV": -1.61, "lower_mark_eV": -3.1, "upper_mark_eV": -0.5}}, "shares_within_0.3_eV_of_the_valence_band_top_percent": {"S 3p": 50, "Se 4p": 36, "Ac 5f": 6, "Ac 6d": 6, "the rest": 2}, "shares_within_0.3_eV_of_the_conduction_band_bottom_percent": {"Ac 6d": 71, "Ac 5f": 9, "S 3p": 7, "Se 4p": 1, "the rest": 12}, "shares_of_the_highest_filled_state_percent": {"S 3p": 57, "Se 4p": 31, "Ac 5f": 9, "Ac 6d": 2, "the rest": 1}, "shares_of_the_lowest_empty_state_percent": {"Ac 6d": 68, "Ac 5f": 8, "S 3p": 6, "the rest": 18}}, "ground_state": {"method": "r²SCAN+rVV10", "program": "our DFT code", "energy_above_hull_meV_per_atom": 23, "magnetic_order": "none"}, "notes_on_the_results": {"notes": ["Part of Ac 6d lies far down, among the s bands, which pull its lower mark down to −11.5 eV, and can pull its centre too, which comes out at −3.28 eV, so neither is given as a value.", "The remaining notes are on the crystal's structure and ground state.", "The crystal lies 23 meV per atom above another structure of this formula, one from our own calculations in space group Pnma."]}, "run_times": {"this_property": ["Our DFT code, r²SCAN+rVV10 single point with density of states (5 atoms, 144 k-points, 1,352-point k-mesh for the density of states): 13 s on 16 vCPUs (Intel Xeon)."]}}